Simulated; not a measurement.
{"formula": "La3CrTi3O12", "space_group": "P1", "property": "band gap and magnetic moments under pressure", "method": {"name": "r²SCAN+U (U = 1 eV on Cr and 1.4 eV on Ti), from cells of slightly less and more volume with the shape and atoms relaxed, at 0 K", "program": "dft", "known_error": "In our tests of r²SCAN on nine mostly stiff crystals without moments, the gap's dE/d ln V was on average 1.0 eV from the measured one and its dE/dP 7 meV per GPa, though a soft crystal's error per GPa can be many times that, and those tests say nothing of a magnet's slopes."}, "notes": ["The remaining notes are on the crystal's structure and ground state.", "In our tests on oxides, the gap in r²SCAN with a U missed measured ones by 0.5 eV on average, and was about as often too wide as too narrow.", "r²SCAN+U can choose the wrong magnetic order, or give one to a crystal that really has none."], "caution": "Some of these results are doubtful; see the notes after them.", "values": {"gap_slope_with_pressure_meV_per_GPa": null, "gap_slope_with_log_volume_eV": null, "least_direct_gap_slope_with_log_volume_eV": null, "log_moment_slope_with_log_volume": null, "hydrostatic_bulk_modulus_GPa": null}, "structure": {"cell": {"a": 5.502, "b": 5.474, "c": 7.769, "alpha": 90, "beta": 89.83, "gamma": 89.94}, "sites": [["La", "1a", 0, 0, 0], ["La", "1a", 0.0052, 0.9976, 0.5116], ["La", "1a", 0.4977, 0.4998, 0.9899], ["Cr", "1a", 0.9957, 0.4991, 0.7484], ["Ti", "1a", 0.4949, 0.9996, 0.7419], ["Ti", "1a", 0.4971, 0.9995, 0.2584], ["Ti", "1a", 0.9939, 0.4992, 0.2667], ["O", "1a", 0.0569, 0.4964, 0.0001], ["O", "1a", 0.2234, 0.2322, 0.2702], ["O", "1a", 0.2366, 0.2357, 0.7311], ["O", "1a", 0.2265, 0.7627, 0.2674], ["O", "1a", 0.2374, 0.7619, 0.7335], ["O", "1a", 0.4422, 1.0016, 0.0007], ["O", "1a", 0.5563, 0.9977, 0.4979], ["O", "1a", 0.739, 0.2475, 0.2095], ["O", "1a", 0.7485, 0.2419, 0.7867], ["O", "1a", 0.7409, 0.7526, 0.2082], ["O", "1a", 0.7489, 0.7568, 0.7884], ["O", "1a", 0.9465, 0.5023, 0.4976]], "relaxed_in": "r²SCAN+U (U = 1 eV on Cr and 1.4 eV on Ti)", "starting_structure": "a calculated one from the Materials Project"}, "ground_state": {"method": "r²SCAN+U", "program": "dft", "energy_above_hull_meV_per_atom": 38, "band_gap_eV": 2.1, "magnetic_order": "antiferromagnetic"}, "notes_on_the_results": {"notes": ["Under pressure the cell's shape doesn't follow smoothly, so the numbers that follow may be far off, and don't count as results. With 2% less and more volume (steps of 0.02 in ln V), and the shape and atoms relaxed, in the same magnetic order, the pressure changes by +3.98 and −3.60 GPa, which is a bulk modulus of 189 GPa. Each 1% of volume changes a by 0.33%, b by 0.34% and c by 0.33%, and the angles too. The r²SCAN+U gap changes by −76 meV when squeezed and by +96 meV when stretched. Those make no single slope. The squeezed side alone gives a dE/d ln V of 3.81 eV and the stretched side 4.82, and neither counts as a result. The least direct gap changes by −78 meV when squeezed and by +99 meV when stretched. Those make no single slope. The squeezed side alone gives a dE/d ln V of 3.91 eV and the stretched side 4.96, and neither counts as a result. The integral of the spin density's size, which is 0.17 μB per atom, changes by −0.38% when squeezed and by +0.39% when stretched, so d ln m/d ln V is 0.19.", "Its elastic constants didn't settle whether the structure is mechanically stable, and these results are for it with its symmetry kept.", "The remaining notes are on the crystal's structure and ground state.", "The crystal's structure is within 0.1 Å of space group Pm."]}, "run_times": {"this_property": ["r²SCAN+U relaxation in a fixed cell, 11 runs (38 atoms, 100 k-points, spin-polarised): from 2.0 min (1 step) to 57 min (14 steps) on 16 vCPUs, summing to 2.3 h.", "r²SCAN+U single point with band energies, 3 runs (38 atoms, 100 k-points, spin-polarised): from 2.6 min (bands at 53 k-points) to 3.0 min (bands at 80 k-points) on 16 vCPUs (AMD EPYC), summing to 8.4 min.", "Together these used 39 vCPU-hours."]}}